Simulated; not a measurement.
{"series": "the step X–H + H on an anion → bare X + H₂, in a cell of charge +1 (X is the site's own atom), at the dangling bonds in a stack of SiO₂ on Si(001) (model 2)", "what_changes": "the site", "about": "These values are gathered from the members' own records, and the series may have further members that aren't given here. A pair of members is compared in the methods that have both. The methods disagree on it if two put it in opposite orders, each by more than any stated margin, and it's otherwise too close to tell if one is within that margin. Signs are counted likewise. A percentage is null where the mean size is within the margin. Agreement between methods doesn't show that they're right.", "quantities": [{"quantity": "the barrier from the start, in eV", "methods_and_checks": ["Plane-wave PAW DFT, with waves that fade out about a cutoff of 510 eV and end at 561, the one k-point (¼, ¼, ¼) and 0.01 eV of Gaussian smearing. A learned potential proposed each route, and r²SCAN and HSE06 each relaxed its ends and its elastic band, unless a member's note says otherwise. The other hybrids are single points on HSE06's path, and the other functionals on r²SCAN's. Each member has its own lowest route, so the partner atoms can differ, as well as what the series changes. A route has a start and an end. Each is this route's own local minimum, with the reactants or the products side by side, and their lowest form can lie well under it. A site alone was relaxed once from the clean stack's structure, with no search for lower forms. Against 10 measured activation energies of H₂'s reaction with dangling bonds and of the H's loss, with zero-point terms, HSE06 was 0.35 eV off on average (16% of their size). That missed our marks, but beat predicting no change between like cases. The others' mean misses were: HISS 0.36 eV (17%), r²SCAN 0.39 eV (18%). At the Si and Ge of a channel, its barriers counted from H₂ in the gas were on average 0.33 eV too low (21%), and its energies to free an H atom 0.48 eV too high (18%). Some of the measured barriers count from H₂ dissolved in the oxide, which could move that first error by 0.1 eV (6%) either way. Those are all in Si, SiGe, SiC or SiO₂, and no other material's, passivant's or step's energy was checked. For SiO₂ on Si(001) (model 2), the HSE06 barrier for holes from Si into amorphous SiO₂, as a mean over its interfaces, is 0.73 eV (16%) under the median of 4 laboratories' measurements. For SiO₂ on Si(001) (model 2), the HSE06 barrier for electrons from the valence edge of Si into amorphous SiO₂, as a mean over its interfaces, is 0.51 eV (12%) under the median of 2 laboratories' measurements. "], "members": [{"member": "a dangling bond on Si, backed by three O, at H141, 2.6 Å into the amorphous SiO₂ from interface 1, Si(001) under SiO₂", "note": "In r²SCAN another route's start, with the reactants placed otherwise, lies 0.37 eV under this one's, so the barrier from there is that much higher.", "HSE06": 1.11, "HISS": 1.26, "r²SCAN": 0.95}, {"member": "a dangling bond on Si, backed by three Si (a model of the Pb1 centre), at H139, 1.1 Å into the Si from interface 2, Si(001) under SiO₂", "note": "In HSE06 and r²SCAN the end's H₂ is stretched, so it is bound to the site and not free.", "HSE06": 0.63, "HISS": 0.72, "r²SCAN": 0.55}, {"member": "a dangling bond on Si, backed by two O and one Si, at H134, 0.9 Å into the amorphous SiO₂ from interface 1, Si(001) under SiO₂", "note": "In HSE06 and r²SCAN the step between the relaxed ends differs from its name, as Si120–O256 also breaks and Si133–O256 also forms. In r²SCAN another route's start, with the reactants placed otherwise, lies 0.07 eV under this one's, so the barrier from there is that much higher.", "HSE06": 0.35, "HISS": 0.4, "r²SCAN": 0.26}], "agreement": {"margin": 0.05, "all methods": {"on_each_member's_sign": {"agree": 3, "disagree": 0}, "on_each_pair's_order": {"agree": 3, "disagree": 0}}, "HISS against HSE06": {"on_each_member's_sign": {"agree": 3, "disagree": 0}, "on_each_pair's_order": {"agree": 3, "disagree": 0}, "mean_difference": 0.0967, "mean_absolute_difference_as_percent_of_the_mean_size": 13.9, "mean_absolute_difference_in_changes_between_members_as_percent_of_their_mean_size": 13.2}, "r²SCAN against HSE06": {"on_each_member's_sign": {"agree": 3, "disagree": 0}, "on_each_pair's_order": {"agree": 3, "disagree": 0}, "mean_difference": -0.11, "mean_absolute_difference_as_percent_of_the_mean_size": 15.8, "mean_absolute_difference_in_changes_between_members_as_percent_of_their_mean_size": 10.5}}}, {"quantity": "the reverse barrier, in eV", "methods_and_checks": ["Plane-wave PAW DFT, with waves that fade out about a cutoff of 510 eV and end at 561, the one k-point (¼, ¼, ¼) and 0.01 eV of Gaussian smearing. A learned potential proposed each route, and r²SCAN and HSE06 each relaxed its ends and its elastic band, unless a member's note says otherwise. The other hybrids are single points on HSE06's path, and the other functionals on r²SCAN's. Each member has its own lowest route, so the partner atoms can differ, as well as what the series changes. A route has a start and an end. Each is this route's own local minimum, with the reactants or the products side by side, and their lowest form can lie well under it. A site alone was relaxed once from the clean stack's structure, with no search for lower forms. Against 10 measured activation energies of H₂'s reaction with dangling bonds and of the H's loss, with zero-point terms, HSE06 was 0.35 eV off on average (16% of their size). That missed our marks, but beat predicting no change between like cases. The others' mean misses were: HISS 0.36 eV (17%), r²SCAN 0.39 eV (18%). At the Si and Ge of a channel, its barriers counted from H₂ in the gas were on average 0.33 eV too low (21%), and its energies to free an H atom 0.48 eV too high (18%). Some of the measured barriers count from H₂ dissolved in the oxide, which could move that first error by 0.1 eV (6%) either way. Those are all in Si, SiGe, SiC or SiO₂, and no other material's, passivant's or step's energy was checked. For SiO₂ on Si(001) (model 2), the HSE06 barrier for holes from Si into amorphous SiO₂, as a mean over its interfaces, is 0.73 eV (16%) under the median of 4 laboratories' measurements. For SiO₂ on Si(001) (model 2), the HSE06 barrier for electrons from the valence edge of Si into amorphous SiO₂, as a mean over its interfaces, is 0.51 eV (12%) under the median of 2 laboratories' measurements. "], "members": [{"member": "a dangling bond on Si, backed by three O, at H141, 2.6 Å into the amorphous SiO₂ from interface 1, Si(001) under SiO₂", "note": "In r²SCAN another route's start, with the reactants placed otherwise, lies 0.37 eV under this one's, so the barrier from there is that much higher.", "HSE06": 0.31, "HISS": 0.42, "r²SCAN": 0.23}, {"member": "a dangling bond on Si, backed by three Si (a model of the Pb1 centre), at H139, 1.1 Å into the Si from interface 2, Si(001) under SiO₂", "note": "In HSE06 and r²SCAN the end's H₂ is stretched, so it is bound to the site and not free.", "HSE06": 0.36, "HISS": 0.42, "r²SCAN": 0.34}], "agreement": {"margin": 0.05, "all methods": {"on_each_member's_sign": {"agree": 2, "disagree": 0}, "on_each_pair's_order": {"agree": 0, "disagree": 0, "too_close_to_tell": 1}}, "HISS against HSE06": {"on_each_member's_sign": {"agree": 2, "disagree": 0}, "on_each_pair's_order": {"agree": 0, "disagree": 0, "too_close_to_tell": 1}, "mean_difference": 0.085, "mean_absolute_difference_as_percent_of_the_mean_size": 25.4, "mean_absolute_difference_in_changes_between_members_as_percent_of_their_mean_size": null}, "r²SCAN against HSE06": {"on_each_member's_sign": {"agree": 2, "disagree": 0}, "on_each_pair's_order": {"agree": 0, "disagree": 0, "too_close_to_tell": 1}, "mean_difference": -0.05, "mean_absolute_difference_as_percent_of_the_mean_size": 14.9, "mean_absolute_difference_in_changes_between_members_as_percent_of_their_mean_size": null}}}, {"quantity": "the reaction energy, in eV", "methods_and_checks": ["Plane-wave PAW DFT, with waves that fade out about a cutoff of 510 eV and end at 561, the one k-point (¼, ¼, ¼) and 0.01 eV of Gaussian smearing. A learned potential proposed each route, and r²SCAN and HSE06 each relaxed its ends and its elastic band, unless a member's note says otherwise. The other hybrids are single points on HSE06's path, and the other functionals on r²SCAN's. Each member has its own lowest route, so the partner atoms can differ, as well as what the series changes. A route has a start and an end. Each is this route's own local minimum, with the reactants or the products side by side, and their lowest form can lie well under it. A site alone was relaxed once from the clean stack's structure, with no search for lower forms. Against 10 measured activation energies of H₂'s reaction with dangling bonds and of the H's loss, with zero-point terms, HSE06 was 0.35 eV off on average (16% of their size). That missed our marks, but beat predicting no change between like cases. The others' mean misses were: HISS 0.36 eV (17%), r²SCAN 0.39 eV (18%). At the Si and Ge of a channel, its barriers counted from H₂ in the gas were on average 0.33 eV too low (21%), and its energies to free an H atom 0.48 eV too high (18%). Some of the measured barriers count from H₂ dissolved in the oxide, which could move that first error by 0.1 eV (6%) either way. Those are all in Si, SiGe, SiC or SiO₂, and no other material's, passivant's or step's energy was checked. For SiO₂ on Si(001) (model 2), the HSE06 barrier for holes from Si into amorphous SiO₂, as a mean over its interfaces, is 0.73 eV (16%) under the median of 4 laboratories' measurements. For SiO₂ on Si(001) (model 2), the HSE06 barrier for electrons from the valence edge of Si into amorphous SiO₂, as a mean over its interfaces, is 0.51 eV (12%) under the median of 2 laboratories' measurements. "], "members": [{"member": "a dangling bond on Si, backed by three O, at H141, 2.6 Å into the amorphous SiO₂ from interface 1, Si(001) under SiO₂", "note": "In r²SCAN another route's start, with the reactants placed otherwise, lies 0.37 eV under this one's, so the barrier from there is that much higher.", "HSE06": 0.8, "HISS": 0.84, "r²SCAN": 0.72}, {"member": "a dangling bond on Si, backed by three Si (a model of the Pb1 centre), at H139, 1.1 Å into the Si from interface 2, Si(001) under SiO₂", "note": "In HSE06 and r²SCAN the end's H₂ is stretched, so it is bound to the site and not free.", "HSE06": 0.27, "HISS": 0.3, "r²SCAN": 0.21}], "agreement": {"margin": 0.05, "all methods": {"on_each_member's_sign": {"agree": 2, "disagree": 0}, "on_each_pair's_order": {"agree": 1, "disagree": 0}}, "HISS against HSE06": {"on_each_member's_sign": {"agree": 2, "disagree": 0}, "on_each_pair's_order": {"agree": 1, "disagree": 0}, "mean_difference": 0.035, "mean_absolute_difference_as_percent_of_the_mean_size": 6.5, "mean_absolute_difference_in_changes_between_members_as_percent_of_their_mean_size": 1.9}, "r²SCAN against HSE06": {"on_each_member's_sign": {"agree": 2, "disagree": 0}, "on_each_pair's_order": {"agree": 1, "disagree": 0}, "mean_difference": -0.07, "mean_absolute_difference_as_percent_of_the_mean_size": 13.1, "mean_absolute_difference_in_changes_between_members_as_percent_of_their_mean_size": 3.8}}}]}